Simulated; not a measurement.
{"formula": "Mg5AgIn2", "space_group": "Imm2", "property": "orbital make-up of the electronic states", "method": {"name": "r²SCAN, with Löwdin's projections of the states", "program": "our DFT code", "known_error": "In our tests on 61 crystals, our DFT code and VASP agreed within 0.05 eV on a centre and 1 point on a share nine times in ten, but another choice of orbitals often changes a share by 10 to 60% of itself, and typically moves a centre by 0.1 eV, or by 0.3 for an early metal's d and 0.7 for a metal's p."}, "notes": ["Our DFT code projects the states on free atoms' orbitals, made orthogonal by Löwdin's method, and our own script averages over energy, so counts and shares are approximate.", "A shell's centre is the mean energy of the middle 80% of its filled states, over all its element's atoms, and its marks are the means around their 10% and 90% points. Its count includes its share of the bonds, so a formally empty shell has one too.", "Energies are from the Fermi level, and states are counted down to −12 eV, or −17 for In 5s and In 5p. A shell may have gaps between its marks, so its centre is a mean and needn't be a level. Weight in a distant band can pull a mark far out, and the centre too.", "Densities of states are of both spins, and are converged to about 5%, except beside narrow peaks and in dips. Those at the Fermi level are averaged over about 0.1 eV, so beside a steep edge they take in its tail.", "These states are calculated without spin–orbit coupling, which would split In 5p."], "caution": "Some of these results are doubtful; see the notes after them.", "structure": {"cell": {"a": 6.359, "b": 7.797, "c": 6.898}, "sites": [["Mg", "2a", 0, 0, 0], ["Mg", "8e", 0.2481, 0.2147, 0.3016], ["Ag", "2a", 0, 0, 0.5838], ["In", "2b", 0, 0.5, 0.0857], ["In", "2b", 0, 0.5, 0.5191]], "relaxed_in": "r²SCAN", "starting_structure": "a calculated one from the Alexandria database"}, "values": {"filled_shells": {"Ag 4d": {"electrons_per_atom": 9.9, "centre_eV": -5.25, "lower_mark_eV": -5.5, "upper_mark_eV": -4.7}, "In 5s": {"electrons_per_atom": 1.6, "centre_eV": -5.75, "lower_mark_eV": -8.2, "upper_mark_eV": -1.6}, "In 5p": {"electrons_per_atom": 3.3, "centre_eV": -2.96, "lower_mark_eV": -6.1, "upper_mark_eV": -0.7}}, "states_at_the_fermi_level_per_eV_per_atom": 0.3, "mean_states_per_eV_per_atom_in_ranges_from_the_fermi_level": {"−1.5 to 0 eV": 0.33, "−0.3 to 0 eV": 0.28, "0 to 0.3 eV": 0.34, "0 to 1.5 eV": 0.36}, "shares_at_the_fermi_level_percent": {"In 5p": 32, "In 5s": 6, "Ag 4d": 1, "the rest": 61}, "states_at_the_fermi_level_per_eV_per_atom_of_its_element": {"Ag 4d": 0.035, "In 5s": 0.071, "In 5p": 0.38}}, "ground_state": {"method": "r²SCAN", "program": "our DFT code", "energy_above_hull_meV_per_atom": 50, "magnetic_order": "none"}, "notes_on_the_results": {"notes": ["Within 1.5 eV of the Fermi level the density of states, per eV and atom and averaged over about 0.1 eV, is highest (0.39) at the upper end of that range. Within 1.5 eV of the Fermi level it is lowest (0.28) at −0.15 eV.", "The rest of the states lies in shells that aren't named, such as most elements' outer s, or in no orbital, as between the atoms. At the Fermi level it is so large that the named shells are a poor description. Most metals' empty p shells aren't projected on, so their neighbours' counts and shares take in part of that weight."]}, "run_times": {"this_property": ["Our DFT code, r²SCAN single point with density of states (8 atoms, 8×8×8 k-mesh, 14×14×14 k-mesh for the density of states): 41 s on 16 vCPUs (AMD EPYC)."]}}